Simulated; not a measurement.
{"formula": "BaSr2CuF8", "space_group": "P-1", "property": "relaxed structure and formation energy", "method": {"name": "r²SCAN+U (U = 3 eV on Cu)", "program": "dft", "known_error": "On oxides, oxysalts and halides of mono- and divalent Cu in our tests, each left out of the fit of its elements' energies, it missed measured formation enthalpies by 0.02 eV per atom on average. Its competing phases and elements may have used any of our builds. Put on one zero, their energies agreed within 0.13 meV per atom in nine of ten, but about one magnetic run in fifty ended in another state."}, "notes": ["A learned potential took the relaxation's first steps, and DFT finished it. No distortion of lower symmetry was looked for, except any that an order of spins or orbitals brings, so the crystal may be unstable against one.", "The hull is built from a list of measured and predicted phases of these elements, in the same method. Most of those were relaxed by a learned potential and then loosely by DFT, which in a few left the potential's cell as it was.", "The energies of the metals with a U, and of O₂, F₂ and Cl₂, each have a shift that is fitted to measured formation enthalpies.", "A label such as F1 counts that element's sites, in the structure's order.", "The formation energy is relative to bcc Ba, fcc Sr (ferromagnetic in r²SCAN, unlike the real metal; the moments lower that metal by about 8 meV per Sr atom), Cu's fitted energy and F₂'s fitted energy.", "Our list of phases has no other structure of this formula, so none was compared.", "In our tests on five chlorides and bromides, the gap in r²SCAN with a U was up to 1.5 eV too narrow. We have tested no fluoride, whose gap may be several eV too narrow.", "r²SCAN+U can choose the wrong magnetic order, or give one to a crystal that really has none."], "caution": "Some of these results are doubtful; see the notes after them.", "structure": {"cell": {"a": 4.214, "b": 5.772, "c": 8.129, "alpha": 83.69, "beta": 87.86, "gamma": 84.04}, "sites": [["Ba", "1a", 0, 0, 0], ["Sr", "2i", 0.4884, 0.4734, 0.2637], ["Cu", "1b", 0, 0, 0.5], ["F", "2i", 0.039, 0.3264, 0.7544], ["F", "2i", 0.0538, 0.1779, 0.2928], ["F", "2i", 0.3749, 0.7803, 0.4735], ["F", "2i", 0.4811, 0.2674, 0.0141]], "relaxed_in": "r²SCAN+U (U = 3 eV on Cu)", "before_relaxation": {"source": "a calculated one from the Alexandria database", "space_group": "P-1", "cell": {"a": 4.291, "b": 5.885, "c": 8.269, "alpha": 83.27, "beta": 87.77, "gamma": 84.54}, "sites": [["Ba", "1a", 0, 0, 0], ["Sr", "2i", 0.4826, 0.4725, 0.2611], ["Cu", "1b", 0, 0, 0.5], ["F", "2i", 0.0395, 0.3403, 0.7648], ["F", "2i", 0.0619, 0.1674, 0.2919], ["F", "2i", 0.3604, 0.7718, 0.4758], ["F", "2i", 0.4881, 0.2644, 0.0173]]}}, "values": {"formation_energy_eV_per_atom": -3.586, "energy_above_hull_meV_per_atom": 76, "band_gap_eV": 3.61, "gap_is_direct": false, "least_direct_gap_eV": 3.85, "density_g_per_cm3": 4.49, "volume_Å3_per_atom": 16.28, "magnetic_order": "ferromagnetic", "kind_of_order_is_decided_in_this_method": false, "net_moment_μB_per_formula_unit": 1.0, "dimensions_of_bonding": 3, "is_polar": false, "nearest_neighbours_Å": {"Cu–F": 1.89, "Sr–F": 2.4, "Ba–F": 2.55}, "neighbours": {"Ba": "8 F at 2.55 to 2.72 Å [BaF₈ cube]", "Sr": "8 F at 2.40 to 2.78 Å [distorted SrF₈ cube]", "Cu": "4 F (2 at 1.89 and 2 at 1.94 Å) [CuF₄ square, angles 85 to 95°]", "F1": "2 Sr at 2.40 Å and 1 Ba at 2.60 Å", "F2": "1 Cu at 1.89 Å, 2 Sr at 2.62 and 2.78 Å and 1 Ba at 2.72 Å", "F3": "1 Cu at 1.94 Å and 2 Sr at 2.50 and 2.59 Å", "F4": "2 Sr at 2.46 and 2.57 Å and 2 Ba at 2.55 and 2.69 Å"}, "shortest_distances_of_other_pairs_Å": {"Sr–Cu": 3.71, "Sr–Sr": 3.89, "Ba–Sr": 3.96}, "lowest_mixture_of_other_formulas": [{"formula": "SrF2", "space_group": "Fm-3m", "share_of_atoms": 0.375, "formation_energy_eV_per_atom": -4.254, "structure_is_from": "the Materials Project"}, {"formula": "Ba2CuF6", "space_group": "Cmce", "share_of_atoms": 0.375, "formation_energy_eV_per_atom": -3.458, "structure_is_from": "the Materials Project"}, {"formula": "SrCuF4", "space_group": "I4/mcm", "share_of_atoms": 0.25, "formation_energy_eV_per_atom": -3.081, "structure_is_from": "the Materials Project"}], "energy_above_that_mixture_meV_per_atom": 76}, "notes_on_the_results": {"notes": ["The lowest orders that were compared lie within 1 meV per magnetic atom of each other, so in this method the crystal would order only below about 10 K, if at all, unless other pairs of spins couple more strongly.", "Through its 8 F, Ba shares edges with 2 Ba and 8 Sr, and corners with 2 Cu. Through its 8 F, Sr shares edges with 4 Ba, 4 Sr and 1 Cu, and corners with 2 Cu. Through its 4 F, Cu shares edges with 2 Sr, and corners with 2 Ba and 4 Sr.", "The magnetic order is undecided, since the lowest states are too close to rank with confidence.", "Occupations of the d shells' natural orbitals, out of 1 for each spin, with U = 3 eV on Cu: Cu, majority 1.00 × 2, 0.99 × 2, 0.98 and minority 1.00 × 2, 0.99, 0.98, 0.23.", "The electrons with a U may settle in several states, and this is the lowest that a search found in this cell.", "The band gap runs from the top of the valence bands at the zone-boundary point k = (0.5, 0, 0.5) in the majority spin to the bottom of the conduction bands at Γ in the other. The least direct gap within one spin lies at the zone-boundary point k = (0, 0, 0.5). Here k is in the reciprocal axes of the conventional cell."]}, "run_times": {"relaxation_and_ground_state": ["r²SCAN+U single point, 9 runs (12 atoms): from 13 s (48 k-points, light settings) to 24 s (64 k-points, spin-polarised, light settings) on 4 vCPUs (AMD EPYC), summing to 2.8 min.", "r²SCAN+U single point, 10 runs (spin-polarised): from 10 s (24 atoms, 24 k-points, light settings) to 34 s (24 atoms, 108 k-points) on 16 vCPUs (AMD EPYC), summing to 2.7 min.", "r²SCAN+U search for the lowest filling of the orbitals, 2 runs (12 atoms, 18 k-points, spin-polarised, light settings): 14 s each on 4 vCPUs (AMD EPYC).", "r²SCAN+U relaxation (12 atoms, 48 k-points, spin-polarised, 6 steps): 17 s on 16 vCPUs (AMD EPYC).", "r²SCAN+U single point with band energies, 2 runs (12 atoms, 216 k-points, spin-polarised): 21 s (bands at 37 k-points) and 43 s (bands at 173 k-points) on 16 vCPUs (AMD EPYC).", "Together these used 78 vCPU-minutes."]}}